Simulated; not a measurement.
{"material": "amorphous SiO₂/largely crystalline HfO₂ with an oxide layer of 75% P and 25% La", "family": "dipole layers between amorphous silica and largely crystalline hafnia", "design": {"dopant": "La", "codopant": "P", "share": 75}, "added_cations_1e14_per_cm2": {"La": 1.81, "P": 5.44}, "method": "Learned potentials made this structure. NEP89 quenched the two films, and PET-MAD relaxed them, and then, with every mass set to 25 u, melted the middle of the stack at 5000 K, held it at 3200 K for 4.5 ps, cooled it to 1400 K in 9 ps and then to 100 K, and relaxed it. r²SCAN at 500 eV (PAW, Γ point, dipole correction) then relaxed it for up to 12 steps, towards 0.12 eV/Å. Atoms tagged 0 stayed where the potentials put them, and those tagged 2 moved as one body. The undoped stacks' and crystalline oxides' values were calculated beforehand in the DFT code, with the same PAW files. A threshold shift is the vacuum step of a blank, which is the same stack with a layer of HfO₂, less this stack's. In trials with P alone, no chain of bonds joined the silica to the hafnia in 3 of 16 cells. The shift of such a cell is that of two separate faces with the oxide between them, and not of a bonded gate stack.", "check_against_measurements": "This method missed its check: for six elements, differences between mean shifts were 0.32 V off, where 0.25 was allowed and predicting no change gives 0.44. That supports a large change's direction, and not its size. The other quantities are unchecked. No measured shift was compared for P.", "limits": "There is no silicon channel, gate metal or fixed charge, and the layer was put at the interface by hand. The potentials have no explicit long-range electrostatics. PET-MAD's energies favour large dipoles more than r²SCAN's do, so it probably exaggerates differences between layers. The slab's free faces can set its gap. The melt's height is fixed by an assumed volume for each oxide, which the added thickness mostly repeats.", "note": "This is one small glass. Its step scatters from glass to glass by 0.6 to 1.2 V, depending on the layer, so only the mean of many is a prediction. A state's shares are as the DFT code divides it among the atoms, and another division would give other shares.", "zero_of_the_shifts": "The blank only adds HfO₂ to HfO₂, which should shift nothing, yet its vacuum step lies 0.26 ± 0.05 V from that of the stack with no layer, for an unknown cause. So the zero of these shifts is unsure by about that much, and those from the blank were mostly more negative than the measured ones.", "threshold_shift_of_all_cells_V": {"mean": -0.51, "standard_error": 0.103, "cells": 127, "mean_from_the_stack_with_no_layer": -0.246}, "r2SCAN": {"vacuum_step_hafnia_less_silica_eV": 0.553, "slab_gap_eV": 2.446, "highest_filled_state_shares": {"Si": 0.0, "O": 0.95, "Hf": 0.01, "La": 0.01, "P": 0.03}, "lowest_empty_state_shares": {"Si": 0.46, "O": 0.54, "Hf": 0.0, "La": 0.0, "P": 0.0}, "threshold_shift_V": -2.486, "largest_force_left_eV_per_angstrom": 0.095, "dopants": {"La": {"effective_coordination_number": 4.69, "oxygen_bond_angstrom": 2.404, "share_of_its_oxygens_on_Si": 0.33, "share_of_its_oxygens_on_Hf": 0.11}, "P": {"effective_coordination_number": 3.84, "oxygen_bond_angstrom": 1.533, "share_of_its_oxygens_on_Si": 0.1, "share_of_its_oxygens_on_Hf": 0.4}}, "Si_O_Si_bridges": 45, "oxygens_on_one_Si": 5, "O_O_bonds": 0}, "structure_from_the_learned_potentials": {"cell_angstrom": [10.5, 10.5, 30.0], "elements": "Si O O O O Si Si O O O Si O Si O O Si Si O Si Si O O O O O O O Si O O Si O O O O O O O Si O Si Si O O Si O Si O O O O Si O O O O Si O O O Si O O Si O O Si O O Si Si Si O Hf Hf O O O O O O O O Hf O Hf O O O O O Hf O Hf O Hf O O O O O Hf Hf O O Hf Hf O O O O O Hf Hf O O O O Hf Hf O O O O Hf Hf O O O O Hf Hf O O Hf Hf O Hf Hf O O O Hf O La O La O O O O O O O O O P P O P P O O O P O O O O P", "tags": "00000101101101110010101010110010110000110110010101101101111000011010010022122212111111222121212112212111221211122211112212211211122222211221221111111111111111111111111111", "positions_angstrom": [[2.89, 8.423, 5.713], [7.888, 6.806, 6.061], [8.286, 2.009, 7.039], [9.665, 8.575, 5.565], [4.387, 8.602, 5.137], [0.707, 1.787, 14.551], [6.776, 9.222, 8.594], [4.241, 3.727, 9.564], [2.48, 5.088, 12.751], [8.072, 8.752, 7.73], [0.372, 10.329, 12.205], [0.617, 6.69, 11.707], [1.938, 3.24, 6.78], [7.18, 0.189, 9.132], [10.476, 4.322, 12.4], [9.208, 4.856, 9.589], [1.843, 8.073, 8.254], [3.144, 2.26, 6.3], [9.821, 5.831, 12.247], [1.388, 6.0, 6.255], [5.926, 2.042, 10.491], [4.971, 0.527, 5.548], [1.871, 9.741, 11.936], [1.742, 9.541, 5.355], [9.939, 3.481, 9.679], [8.966, 5.626, 8.249], [8.851, 5.663, 10.863], [1.512, 3.785, 12.481], [0.643, 9.047, 7.713], [0.4, 2.81, 6.476], [9.918, 1.808, 10.028], [2.182, 4.626, 6.017], [4.387, 9.444, 11.057], [1.616, 2.816, 13.721], [7.006, 9.18, 5.302], [5.868, 2.868, 5.992], [1.496, 6.551, 7.786], [10.315, 5.756, 5.957], [2.915, 8.831, 11.172], [6.414, 8.33, 9.9], [8.16, 8.385, 6.136], [7.075, 0.898, 10.568], [9.773, 2.417, 15.026], [10.125, 0.452, 6.085], [8.85, 5.644, 6.626], [2.035, 3.174, 11.048], [0.329, 9.528, 6.175], [2.212, 8.328, 9.784], [4.987, 1.571, 8.051], [8.453, 1.718, 10.683], [3.167, 7.416, 11.988], [9.874, 1.693, 7.057], [0.341, 1.089, 11.107], [6.764, 10.286, 11.687], [2.157, 7.042, 5.277], [6.074, 7.883, 12.604], [5.914, 8.901, 11.389], [2.431, 5.529, 10.158], [9.652, 9.334, 12.26], [5.635, 9.435, 7.467], [4.702, 1.822, 6.459], [6.578, 3.609, 8.353], [3.113, 8.473, 7.33], [2.159, 6.221, 11.615], [0.466, 0.486, 13.688], [1.97, 3.516, 8.365], [2.664, 3.965, 9.761], [10.328, 1.296, 8.542], [8.047, 4.34, 6.162], [5.411, 2.72, 9.129], [7.188, 3.207, 6.884], [5.518, 9.542, 5.854], [3.534, 2.141, 23.035], [0.034, 0.671, 24.428], [1.761, 7.489, 19.509], [7.03, 2.14, 23.039], [5.279, 4.628, 24.805], [5.285, 7.069, 24.856], [8.815, 8.826, 21.186], [5.286, 9.878, 24.801], [3.536, 3.641, 19.222], [5.468, 6.1, 20.563], [1.782, 6.011, 21.002], [3.589, 10.229, 20.733], [1.496, 7.616, 17.334], [0.039, 4.863, 20.664], [0.031, 4.668, 22.848], [0.028, 7.392, 23.042], [0.039, 9.92, 22.844], [6.981, 1.062, 19.179], [1.786, 9.875, 24.799], [5.054, 7.708, 19.152], [3.531, 4.669, 22.849], [3.593, 5.023, 20.676], [0.032, 2.143, 23.042], [7.05, 4.908, 20.803], [0.098, 6.266, 19.194], [3.532, 7.39, 23.045], [8.78, 4.628, 24.803], [3.44, 6.404, 19.161], [7.036, 7.388, 23.036], [1.983, 2.352, 19.523], [8.972, 7.613, 19.257], [8.655, 6.089, 20.686], [1.786, 1.816, 24.851], [3.535, 0.67, 24.426], [5.337, 2.284, 19.468], [8.778, 7.072, 24.863], [8.057, 6.291, 17.95], [5.509, 2.705, 17.164], [8.794, 3.526, 21.165], [3.538, 9.914, 22.844], [7.032, 5.922, 24.432], [8.78, 3.258, 23.33], [1.785, 8.749, 21.247], [5.254, 8.808, 21.072], [3.37, 8.89, 19.275], [5.343, 4.158, 15.005], [7.031, 0.673, 24.43], [8.782, 8.508, 23.327], [5.355, 0.818, 21.006], [1.78, 4.624, 24.804], [8.786, 9.881, 24.796], [5.275, 3.544, 21.179], [8.639, 2.381, 19.305], [1.781, 8.506, 23.327], [0.255, 7.757, 15.051], [0.084, 3.272, 19.243], [1.697, 1.478, 15.799], [5.28, 1.821, 24.858], [5.281, 3.26, 23.33], [5.285, 8.506, 23.329], [1.776, 7.067, 24.857], [7.032, 9.918, 22.847], [0.027, 5.92, 24.433], [7.033, 10.072, 20.638], [1.801, 3.531, 21.193], [1.783, 3.258, 23.328], [3.529, 5.92, 24.435], [9.477, 8.222, 17.103], [8.78, 1.821, 24.857], [7.033, 4.666, 22.848], [0.095, 10.084, 20.829], [3.219, 10.235, 16.681], [8.624, 8.543, 14.277], [7.194, 4.537, 16.6], [5.014, 6.557, 14.227], [0.108, 8.872, 19.291], [0.762, 9.782, 16.294], [5.319, 10.083, 15.184], [6.982, 6.845, 15.621], [8.903, 6.438, 13.334], [8.465, 0.295, 15.343], [7.046, 3.65, 19.247], [3.878, 8.034, 15.461], [8.797, 1.997, 17.256], [6.946, 6.075, 16.967], [1.804, 0.289, 16.801], [7.087, 8.528, 19.287], [0.379, 8.179, 16.5], [4.512, 9.288, 16.13], [3.675, 1.156, 19.224], [5.175, 8.905, 17.435], [1.362, 0.847, 18.117], [8.552, 1.709, 15.793], [9.062, 0.82, 20.485], [5.59, 6.239, 17.615], [1.724, 0.833, 20.847], [7.258, 2.502, 15.301], [6.172, 3.448, 16.05]]}, "structure_after_r2SCAN": {"cell_angstrom": [10.5, 10.5, 30.0], "elements": "Si O O O O Si Si O O O Si O Si O O Si Si O Si Si O O O O O O O Si O O Si O O O O O O O Si O Si Si O O Si O Si O O O O Si O O O O Si O O O Si O O Si O O Si O O Si Si Si O Hf Hf O O O O O O O O Hf O Hf O O O O O Hf O Hf O Hf O O O O O Hf Hf O O Hf Hf O O O O O Hf Hf O O O O Hf Hf O O O O Hf Hf O O O O Hf Hf O O Hf Hf O Hf Hf O O O Hf O La O La O O O O O O O O O P P O P P O O O P O O O O P", "tags": "00000101101101110010101010110010110000110110010101101101111000011010010022122212111111222121212112212111221211122211112212211211122222211221221111111111111111111111111111", "positions_angstrom": [[2.89, 8.423, 5.713], [7.888, 6.806, 6.061], [8.286, 2.009, 7.039], [9.665, 8.575, 5.565], [4.387, 8.602, 5.137], [0.974, 1.818, 14.486], [6.776, 9.222, 8.594], [4.27, 3.731, 9.523], [2.443, 5.164, 12.665], [8.072, 8.752, 7.73], [0.496, 10.428, 12.174], [0.589, 6.61, 11.436], [1.938, 3.24, 6.78], [7.159, 0.193, 9.117], [10.467, 4.316, 12.393], [9.151, 4.867, 9.61], [1.843, 8.073, 8.254], [3.144, 2.26, 6.3], [9.845, 5.836, 12.198], [1.388, 6.0, 6.255], [5.932, 2.024, 10.492], [4.971, 0.527, 5.548], [2.007, 9.951, 11.81], [1.742, 9.541, 5.355], [9.9, 3.5, 9.646], [8.966, 5.626, 8.249], [8.748, 5.609, 10.91], [1.524, 3.842, 12.405], [0.643, 9.047, 7.713], [0.4, 2.81, 6.476], [9.92, 1.846, 10.025], [2.182, 4.626, 6.017], [4.449, 9.435, 10.956], [1.804, 2.81, 13.551], [7.006, 9.18, 5.302], [5.868, 2.868, 5.992], [1.496, 6.551, 7.786], [10.315, 5.756, 5.957], [2.957, 8.898, 11.125], [6.458, 8.297, 9.874], [8.16, 8.385, 6.136], [7.084, 0.88, 10.571], [10.081, 2.508, 14.962], [10.125, 0.452, 6.085], [8.85, 5.644, 6.626], [2.015, 3.27, 10.955], [0.329, 9.528, 6.175], [2.211, 8.374, 9.762], [4.987, 1.571, 8.051], [8.454, 1.709, 10.658], [3.084, 7.512, 11.974], [9.874, 1.693, 7.057], [0.365, 1.228, 11.138], [6.8, 10.248, 11.667], [2.157, 7.042, 5.277], [6.032, 7.825, 12.545], [5.946, 8.867, 11.362], [2.605, 5.614, 10.076], [9.822, 9.387, 12.211], [5.635, 9.435, 7.467], [4.702, 1.822, 6.459], [6.578, 3.609, 8.353], [3.113, 8.473, 7.33], [2.174, 6.279, 11.514], [0.636, 0.481, 13.7], [1.97, 3.516, 8.365], [2.708, 4.034, 9.713], [10.328, 1.296, 8.542], [8.047, 4.34, 6.162], [5.428, 2.708, 9.137], [7.188, 3.207, 6.884], [5.518, 9.542, 5.854], [4.045, 2.41, 22.94], [0.545, 0.94, 24.333], [2.257, 7.727, 19.427], [7.541, 2.41, 22.944], [5.79, 4.897, 24.71], [5.796, 7.338, 24.76], [9.33, 9.056, 21.075], [5.797, 10.147, 24.706], [4.018, 3.914, 19.137], [5.996, 6.368, 20.408], [2.283, 6.27, 20.903], [4.069, 10.491, 20.644], [2.039, 7.74, 17.226], [0.539, 5.115, 20.583], [0.542, 4.938, 22.752], [0.539, 7.661, 22.947], [0.55, 10.189, 22.748], [7.473, 1.318, 19.116], [2.298, 10.144, 24.704], [5.546, 7.997, 19.047], [4.042, 4.938, 22.754], [4.106, 5.286, 20.582], [0.543, 2.412, 22.946], [7.55, 5.167, 20.711], [0.584, 6.508, 19.106], [4.043, 7.659, 22.95], [9.291, 4.897, 24.708], [3.946, 6.674, 19.079], [7.547, 7.657, 22.941], [2.464, 2.622, 19.447], [9.453, 7.843, 19.198], [9.166, 6.343, 20.621], [2.297, 2.086, 24.756], [4.046, 0.94, 24.331], [5.821, 2.534, 19.403], [9.289, 7.342, 24.767], [8.398, 6.501, 17.966], [5.922, 2.931, 17.172], [9.295, 3.784, 21.079], [4.049, 10.184, 22.749], [7.543, 6.191, 24.337], [9.291, 3.527, 23.235], [2.277, 9.01, 21.139], [5.748, 9.065, 20.958], [3.862, 9.156, 19.172], [5.722, 4.316, 14.999], [7.542, 0.942, 24.335], [9.293, 8.777, 23.232], [5.838, 1.071, 20.918], [2.291, 4.894, 24.708], [9.297, 10.15, 24.7], [5.777, 3.826, 21.088], [9.134, 2.628, 19.271], [2.292, 8.775, 23.232], [0.844, 7.95, 14.937], [0.567, 3.533, 19.164], [2.064, 1.586, 15.659], [5.791, 2.09, 24.762], [5.792, 3.529, 23.235], [5.796, 8.775, 23.233], [2.287, 7.336, 24.762], [7.544, 10.187, 22.752], [0.538, 6.19, 24.338], [7.534, 10.334, 20.549], [2.304, 3.798, 21.102], [2.294, 3.528, 23.232], [4.04, 6.189, 24.34], [9.991, 8.246, 16.953], [9.291, 2.09, 24.762], [7.544, 4.935, 22.753], [0.591, 10.319, 20.726], [3.618, 10.486, 16.741], [9.102, 8.645, 14.412], [7.619, 4.735, 16.535], [5.286, 6.696, 14.442], [0.594, 9.116, 19.156], [1.182, 9.935, 16.341], [5.628, 10.588, 15.152], [7.466, 7.047, 15.572], [9.116, 6.553, 13.354], [8.776, 0.413, 15.437], [7.548, 3.894, 19.17], [4.303, 8.443, 15.376], [9.215, 2.212, 17.227], [7.364, 6.27, 16.908], [2.196, 0.507, 16.773], [7.586, 8.804, 19.184], [0.922, 8.306, 16.408], [4.938, 9.677, 16.075], [4.142, 1.423, 19.149], [5.687, 9.206, 17.308], [1.746, 1.162, 18.038], [8.895, 1.847, 15.805], [9.542, 1.058, 20.439], [5.95, 6.464, 17.415], [2.195, 1.091, 20.747], [7.615, 2.652, 15.295], [6.579, 3.635, 16.037]]}, "run_times": ["melt and quench of 2 cells with the learned potential PET-MAD, 64 runs (170 atoms): 2,454 to 5,757 s each on 4 vCPUs (AMD EPYC, Intel Xeon).", "r²SCAN relaxation, 128 runs (170 atoms): 108 to 1,222 s each on 16 vCPUs (AMD EPYC, Intel Xeon).", "HSE06 single point, 4 runs (170 atoms): 408 to 921 s each on 16 vCPUs (AMD EPYC, Intel Xeon)."]}